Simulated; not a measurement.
{"what": "Modifying a surface, as before an etch: added F, on bare Al(111)", "coverage": "12 F atoms in the cell, which is 14.5 per nm², or 1 for each (1×1) cell of the unreconstructed face", "series": "The coverage changes, through 1, 3, 4, 6, 9, 12, 18 and 24 in the cell.", "method": "Plane-wave PAW DFT in our DFT code, with a smooth cutoff centred on 570 eV, a shifted 4×4 mesh, a dipole correction, and Gaussian smearing of 0.2 eV, extrapolated to zero. Slabs and gases were relaxed in r²SCAN+rVV10. RPBE and rev-vdW-DF2 are single points on the r²SCAN+rVV10 structures and lattice, and of those only rev-vdW-DF2 has dispersion. The cell keeps the untreated lattice, so a modified layer can be strained. Energies have no zero-point, thermal or spin–orbit terms, and none is a barrier. Each slab's energy had a search for lower electronic states, spin-polarised ones included. Each gas is the lowest of a few shapes, in each functional's own lowest spin, which needn't be the measured ground state.", "starting_surface": "Al₆₀, over 82.7 Å². The slab was cut from the bulk crystal, with 5 atomic layers. The lowest 2 are held at the bulk's places.", "search": "Basin hopping with short anneals, on the learned potentials PET-MAD-XS and PET-MAD-S (1.6), which have no spin, tried 18,202 structures, with the added atoms on the surface, in its bonds and beneath it. From the lowest, 200 more were tried on another learned potential. The lowest structures at a lower coverage (repeated at other sites) and with other added elements were also tried here, first on a learned potential. The surface's own atoms could move, but none was added or lost. A structure didn't count if a molecule had come off, if two like added atoms had bonded, if one lay among the held atoms, or if it stood over 6 Å above the starting top. DFT calculated 19 of them and relaxed 4, with PET-MAD-S choosing the optimiser's steps. DFT ranked them without spin, apart from the few that had a search for lower states. The lowest in this cell needn't be the real surface's form, nor one that it can reach.", "known_errors": "This kind's check against measurements passed for structures, and missed for energies and levels. In r²SCAN+rVV10, 25 bond lengths of adatoms on metals, Si and Ge were off by a mean 1.3% (0.03 Å), and the commonest site was right in all 30 layers, though for I on Ni(100) the lowest structure was a rebuilt one, and not the measured overlayer. It overbound H, O, Cl and I on metals by a mean 12% of the bond to the free atom (0.41 eV in 14 cases, against a mark of 8%), and by 28% in the four with a halogen. On those 14, rev-vdW-DF2 erred by 12% and RPBE by 5%. They take the lowest calculated coverage, which can be below the measured one. In r²SCAN+rVV10, eight changes of a work function, ionisation energy or electron affinity were off by a mean 38% (0.51 eV, against a mark of 25%), and 11 of 12 measured signs were right. The largest error was 87% (2.6 eV), for O on diamond, where the search found a rebuilt layer that the real surface needn't have. Against nine measured enthalpies of reactions among main-group gases, the bare electronic energies were off by a mean 2% (0.16 eV) in r²SCAN+rVV10, 8% in RPBE, 5% in rev-vdW-DF2 and 2% in HSE06. Against four of tungsten's fluorides, which also lack spin–orbit coupling, r²SCAN+rVV10 overbound by a mean 7% (0.9 eV). Removal energies haven't been checked against measurements, and aren't etch rates. They can jump by several eV between coverages, with how well the hole heals. Of about 1,600 whose remaining atoms another calculation also reached, a fifth were over 10% lower with the rest in its lowest known form. RPBE's removal energies can be far below the others'. In one test each on Si, TiN and HfO₂, relaxing the slabs in RPBE at its own volume raised them by 1, 5 and 19% (up to 0.65 eV), which closed under a fifth of that difference. A second search, twice as hard and from another seed, ended over 0.05 eV a cell above or below the first in 3 of 78 plain overlayers, and in 33 of 76 rebuilt layers. Those 33 differed by a median 3% of the mean reaction energy (0.04 eV), and four by over 10%. On the same structures and one k-point, VASP differed from our DFT code by a mean 0.7% in both 173 reaction energies (0.01 eV) and 100 removal energies (0.03 eV). Lower structures can still have been missed. A rebuilt layer's shift of levels depends on the structure that its search ended in, which all the methods share. In 76 such layers a second search moved it by a mean 22% (0.24 eV) in r²SCAN+rVV10, and by up to 2 eV, with a change of sign. It moved 78 plain overlayers' shifts by a mean 4%, and seven of those by 0.05 to 0.5 eV.", "lowest_structure_in_r²SCAN+rVV10": "Back bonds broken in the cell: 23. Added atoms that lie beneath a neighbour: 7. Atoms other than H, N, O, S and halogens that lie over 1.2 Å from the starting places that they best match: 3 Al (up to 4.2 Å; 3 lifted by over 1.5 Å, and at most 2.9).", "reaction_energies_eV (negative is downhill)": [{"reaction": "1/2 F₂(g) → F(surface)", "mean_from_the_starting_surface": {"r²SCAN+rVV10": -4.74, "RPBE": -4.15, "rev-vdW-DF2": -4.5}, "methods_on_its_sign": "they agree", "mean_from_9_to_12_in_the_cell": {"r²SCAN+rVV10": -4.98, "RPBE": -4.34, "rev-vdW-DF2": -4.7}}, {"reaction": "F(g) → F(surface)", "mean_from_the_starting_surface": {"r²SCAN+rVV10": -5.6, "RPBE": -5.13, "rev-vdW-DF2": -5.68}, "methods_on_its_sign": "they agree"}, {"reaction": "HF(g) → F(surface) + 1/2 H₂(g)", "mean_from_the_starting_surface": {"r²SCAN+rVV10": -1.92, "RPBE": -1.45, "rev-vdW-DF2": -1.79}, "methods_on_its_sign": "they agree"}], "taking_off_an_atom": {"about": "The energy to take one atom of the surface into the gas, alone or with ligands from within 5 Å. PET-MAD-S ranked up to 12 unlike atoms that have enough within that reach, mostly with only their own and the nearest others, and DFT relaxed what the easiest of those left behind. That had no further search, so each value is an upper bound on its reaction's energy in this cell. A lone atom was taken from a modified site. Bonds and moves are net changes, since a like atom can drop into the hole. Only these products were tried.", "from_this_surface": [{"leaves_as": "AlF(g)", "its_unpaired_electrons_in_r²SCAN+rVV10": 0, "energy_eV": {"r²SCAN+rVV10": 3.06, "RPBE": 1.58, "rev-vdW-DF2": 2.28}, "methods_on_the_sign": "they agree", "bonds_cut": {"Al–Al": 7, "Al–F": 3}, "its_ligands": "It had 1 of its 1 ligand, but by the net change it left 1 of those behind, and took 1 from other atoms.", "atoms_tried": 12, "largest_move_of_the_rest_Å": 1.57}, {"leaves_as": "AlF₃(g)", "its_unpaired_electrons_in_r²SCAN+rVV10": 0, "energy_eV": {"r²SCAN+rVV10": 2.73, "RPBE": 1.19, "rev-vdW-DF2": 2.23}, "methods_on_the_sign": "they agree", "bonds_cut": {"Al–Al": 1, "Al–F": 4}, "net_bonds_gained_by_the_rest": {"Al–F": 1}, "its_ligands": "It had 3 of its 3 ligands already.", "atoms_tried": 12, "largest_move_of_the_rest_Å": 1.66}], "from_the_starting_surface": [{"leaves_as": "Al(g)", "its_unpaired_electrons_in_r²SCAN+rVV10": 1, "energy_eV": {"r²SCAN+rVV10": 4.39, "RPBE": 3.73, "rev-vdW-DF2": 3.83}, "methods_on_the_sign": "they agree", "bonds_cut": {"Al–Al": 9}, "atoms_tried": 1, "largest_move_of_the_rest_Å": 0.04}]}, "the_modified_layer": {"about": "All in r²SCAN+rVV10, as means over each group. For the surface's own atoms, two numbers are the values before and after the modification. Bonds are judged by distance. A back bond joins two of the starting surface's atoms, other than H and terminal groups, and counts as broken once it's 25% longer or another atom has gone into it. ICOHP (more negative for a stronger covalent bond, and not a bond energy) and the bond order ICOBI come from our DFT code's own, still provisional projection, and compare only between bonds of the same elements. Bader's charges are left out where their basins are in doubt. Löwdin's depend on the projection, and show only trends.", "added_atoms": [{"atoms": "7 F, bonded to 2 Al, with at least one of those over 0.6 Å above it", "height_over_those_Å": 0.16, "Bader_charge_e": -0.94, "Löwdin_charge_e": -0.47, "F–Al": {"length_Å": 1.827, "range_Å": [1.76, 1.92], "ICOHP_eV": -4.82, "ICOBI": 0.36}}, {"atoms": "3 F, bonded to 2 Al", "height_over_those_Å": 0.45, "Bader_charge_e": -0.89, "Löwdin_charge_e": -0.48, "F–Al": {"length_Å": 1.83, "range_Å": [1.79, 1.89], "ICOHP_eV": -4.89, "ICOBI": 0.37}}, {"atoms": "2 F, bonded to 1 Al", "height_over_those_Å": 1.44, "Bader_charge_e": -0.86, "Löwdin_charge_e": -0.53, "F–Al": {"length_Å": 1.63, "ICOHP_eV": -7.86, "ICOBI": 0.68}}], "lowest_and_highest_added_atom_over_the_starting_top_Å": [0.98, 4.37], "mean_distance_to_the_nearest_like_added_atom_Å": {"F": 2.42}, "the_surface's_atoms": [{"atoms": "6 Al, bonded to 1 F of the added atoms", "rise_Å": -0.06, "Bader_charge_e": [0.01, 0.42], "change_of_Löwdin_charge_e": 0.28, "back_bonds_an_atom": {"before": 9.0, "kept": 7.2, "broken": 1.8}, "kept_back_bonds": {"to": "Al", "length_Å": [2.836, 2.818], "ICOHP_eV": [-1.91, -2.16], "ICOBI": [0.296, 0.326]}}, {"atoms": "2 lifted Al, bonded to 5 F of the added atoms", "rise_Å": 2.9, "Bader_charge_e": [0.01, 2.63], "change_of_Löwdin_charge_e": 1.56, "back_bonds_an_atom": {"before": 9.0, "kept": 1.0, "broken": 8.0}, "kept_back_bonds": {"to": "Al", "length_Å": [2.82, 2.805], "ICOHP_eV": [-2.21, -0.71], "ICOBI": [0.341, 0.025]}}, {"atoms": "1 lifted Al, bonded to 6 F of the added atoms", "rise_Å": 2.32, "Bader_charge_e": [0.01, 2.65], "change_of_Löwdin_charge_e": 1.5, "back_bonds_an_atom": {"before": 9.0, "kept": 2.0, "broken": 7.0}, "kept_back_bonds": {"to": "Al", "length_Å": [2.82, 2.805], "ICOHP_eV": [-2.21, -0.71], "ICOBI": [0.341, 0.025]}}], "broken_back_bonds_in_the_cell": 23}, "levels_eV": {"work_function_before_and_after": {"r²SCAN+rVV10": [4.19, 5.43], "RPBE": [4.02, 5.26], "rev-vdW-DF2": [4.24, 5.54]}, "its_change": {"r²SCAN+rVV10": 1.24, "RPBE": 1.24, "rev-vdW-DF2": 1.29}}, "other_structures": {"others_that_r²SCAN+rVV10_relaxed_to_within_0.01_to_0.2_eV_a_cell": 3}, "structure": {"about": "Relaxed in r²SCAN+rVV10, in Cartesian Å, and without its 36 deepest atoms.", "cell": [[9.77, 0.0, 0.0], [-4.885, 8.461, 0.0], [0.0, 0.0, 29.0]], "added": ["F 1.36 1.12 15.66", "F 4.43 3.16 15.60", "F -0.65 2.67 14.73", "F 6.49 1.62 14.70", "F 6.68 3.61 13.63", "F 8.93 0.73 13.59", "F 1.50 0.15 13.20", "F 1.39 2.64 13.14", "F 4.43 1.61 13.13", "F 4.37 4.09 13.11", "F -1.11 3.13 12.33", "F 6.95 1.31 12.28"], "others": ["Al 0.69 1.43 14.21", "Al 5.15 2.84 14.18", "Al 7.81 2.18 13.62", "Al -3.22 8.35 11.37", "Al 4.03 4.34 11.33", "Al 4.06 1.29 11.28", "Al 1.77 2.83 11.27", "Al 1.65 5.63 11.17", "Al -0.78 7.00 11.17", "Al 1.63 8.40 11.14", "Al 4.06 7.06 11.10", "Al -0.72 4.32 11.04", "Al 5.70 4.21 9.13", "Al 0.77 1.41 9.09", "Al 5.67 1.41 8.98", "Al -4.04 7.05 8.93", "Al 8.10 2.82 8.92", "Al 8.10 0.02 8.91", "Al 3.28 2.84 8.90", "Al -1.69 5.64 8.90", "Al -1.66 8.46 8.88", "Al 0.77 7.00 8.86", "Al 3.26 5.64 8.86", "Al 0.85 4.19 8.85"]}, "run_times": ["r²SCAN+rVV10 relaxation of the starting surface in our DFT code, with other functionals' single points (60 atoms): 284 s on 16 vCPUs (AMD EPYC).", "r²SCAN+rVV10 relaxations of a gas in our DFT code, with other functionals' single points, 7 runs (1 to 4 atoms): 29 to 1,851 s each on 8 vCPUs (AMD EPYC, Intel Xeon).", "relaxations with the treatment undone, on the learned potential PET-MAD-S (1.6): 25 s on 32 vCPUs (Intel Xeon).", "r²SCAN+rVV10 relaxations of the surfaces that products leave behind, in our DFT code, with other functionals' single points, 2 runs (59 to 70 atoms): 225 to 1,599 s each on 32 vCPUs (Intel Xeon).", "basin hopping on the learned potentials PET-MAD-XS and PET-MAD-S (1.6), 2 runs (72 atoms): 1,597 to 1,718 s each on 16 vCPUs (AMD EPYC, Intel Xeon).", "random changes to structures, with no calculation: 5 s on 4 vCPUs (AMD EPYC).", "relaxations with a learned potential, and not DFT, 4 runs (72 atoms): 1 to 20 s each on one shared H100.", "r²SCAN+rVV10 relaxations of a coverage's candidates in our DFT code, with other functionals' single points (72 atoms): 2,544 s on 32 vCPUs (Intel Xeon)."]}